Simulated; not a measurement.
{"formula": "CePd2Al3", "space_group": "P6/mmm", "property": "plasma frequency and Fermi velocity", "method": {"name": "r²SCAN", "program": "The DFT code and BoltzTraP2 26.3.1", "known_error": "In our tests on 28 metals, its plasma frequencies missed the measured ones by 13% in the median and were mostly too high, most of all in the magnets Fe and FeSn, at 1.7 and 2.6 times the measured."}, "notes": ["BoltzTraP2 interpolated the bands from 8092 irreducible k-points. The sums over the Fermi surface are at 300 K, without spin–orbit coupling. The plasma frequency is Drude's, unscreened. All electrons are taken to have one mean free path λ, which isn't calculated. Correlations that make electrons heavier are left out.", "These are the figures of the magnetic order that is given, and can change much with that order.", "Where Ce's 4f states lie at the Fermi level, their correlation can make the real velocity and plasma frequency far lower.", "The remaining notes are on the crystal's structure and ground state.", "r²SCAN leaves the 4f electron of trivalent Ce at the Fermi level, which can make an insulator a metal. A partly filled 4f shell has several states in r²SCAN, and a calculation can end in one that is up to 0.1 eV per atom above the lowest.", "r²SCAN can give a metal moments that are too large, or that the real one lacks, and can choose the wrong order."], "caution": "The crystal's structure or ground state is in some doubt; see the notes after the results.", "structure": {"cell": {"a": 5.443, "c": 4.237}, "sites": [["Ce", "1a", 0, 0, 0], ["Pd", "2c", "1/3", "2/3", 0], ["Al", "3g", 0.5, 0, 0.5]], "relaxed_in": "r²SCAN", "starting_structure": "a measured one from the Crystallography Open Database"}, "values": {"plasma_frequency_eV": 4.02, "rms_fermi_velocity_1e5_m_per_s": 4.29, "resistivity_times_mean_free_path_1e-16_ohm_m2": 15.5, "lowest_plasma_frequency_eV": 3.73, "highest_plasma_frequency_eV": 4.56, "resistivity_times_mean_free_path_along_best_axis_1e-16_ohm_m2": 14.8, "resistivity_times_mean_free_path_along_worst_axis_1e-16_ohm_m2": 15.8}, "ground_state": {"method": "r²SCAN", "program": "dft", "energy_above_hull_meV_per_atom": 0, "magnetic_order": "antiferromagnetic"}, "notes_on_the_results": {"notes": ["The plasma frequency is 3.73 eV in the ab plane and 4.56 along c, with a root mean square of 4.02.", "The resistivity times λ is 15.8 × 10⁻¹⁶ Ω m² in the ab plane and 14.8 along c, with a harmonic mean of 15.5.", "The remaining notes are on the crystal's structure and ground state.", "One compound that might be among its lowest competing phases, CePdAl (from the Materials Project, space group Pmmn, with 42 atoms in its primitive cell), went uncalculated, so the energy above the hull may be too low."]}, "run_times": {"this_property": ["r²SCAN single point with band energies, 28 runs (12 atoms, 500 k-points, spin-polarised): from 30 s (bands at 71 k-points) to 1.8 min (bands at 623 k-points) on 16 vCPUs, summing to 36 min.", "BoltzTraP2, band interpolation and Boltzmann transport, 5 runs (12 atoms, 16 bands): from 5 s (71 irreducible k-points) to 60 s (2,902 irreducible k-points) on 4 vCPUs (AMD EPYC), summing to 1.8 min.", "BoltzTraP2, band interpolation and Boltzmann transport (12 atoms, 16 bands, 8,092 irreducible k-points): 7.8 min on 32 vCPUs (AMD EPYC).", "Together these used 14 vCPU-hours."]}}